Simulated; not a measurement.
{"formula": "Ir2Ga2Si", "space_group": "P-3m1", "property": "Bader charges", "method": {"name": "r²SCAN, with Bader's analysis of the density", "program": "our DFT code", "known_error": "In our tests on over 100 crystals, our DFT code's and VASP's mean charges of an element differed by 0.01 e in the median, and by about 0.3 e at most, in perchlorates, where our DFT code's match a calculation with all the electrons."}, "notes": ["A Bader charge is not an oxidation state: in a salt it's usually smaller, and in an alloy it also counts how the atoms share the space.", "Our own script averages the atoms' charges, and gives any maximum of the density on a bond between two like atoms of a non-metal or metalloid to those atoms.", "Electrons between the atoms, as in an electride, count as an atom's unless the density has a maximum there.", "The values leave out spin–orbit coupling."], "values": {"mean_charges_e": {"Ir": -1.34, "Ga": 0.73, "Si": 1.22}, "mean_basin_volumes_Å3": {"Ir": 20.3, "Ga": 12.7, "Si": 9.8}}, "structure": {"cell": {"a": 4.04, "c": 5.368}, "sites": [["Ir", "2d", "1/3", "2/3", 0.1525], ["Ga", "2d", "1/3", "2/3", 0.6265], ["Si", "1a", 0, 0, 0]], "relaxed_in": "r²SCAN", "starting_structure": "a calculated one from the Alexandria database"}, "ground_state": {"method": "r²SCAN", "program": "our DFT code", "energy_above_hull_meV_per_atom": 100, "magnetic_order": "none"}, "run_times": {"this_property": ["Our DFT code, r²SCAN single point with Bader charges (5 atoms, 1,152 k-points): 19 s on 4 vCPUs (AMD EPYC)."]}}